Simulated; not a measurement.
{"formula": "MgPt2Zn6", "space_group": "C2/m", "property": "optical response and colour of a metal", "method": {"name": "r²SCAN", "program": "dft", "known_error": "In our tests on 21 metals, its reflectance near 633 nm missed the measured one by 4 percentage points in the median, but by 19 to 28 in copper, TiN and AuAl₂, and in an earlier test by 38 in VN."}, "notes": ["The spectrum is that of independent particles, without local fields or spin–orbit coupling. The free electrons' damping isn't calculated, but taken as 0.1 eV. The transitions between bands are smeared by 0.1 eV, and their lifetimes, which would smooth peaks and dips, are left out.", "A reflectance is a flat surface's at normal incidence, and the colour is that of its mirror reflection in daylight. They and ε are means over polarisations. The film is free-standing and has that mean ε, and the sunlight is AM1.5G. The sphere is far smaller than the wavelength, and a value for a range is a mean over photon energy.", "The lowest plasmon is taken as the first energy at which ε₁ rises through zero with an ε₂ under 2, or under 5 if that zero is sharp. The strongest peak of energy loss can lie far higher. Over 8 eV ε₁ often grazes zero, so the plasmon can be many eV wide, and another zero could have counted. Its energy hasn't been tested against measurement."], "caution": "The crystal's structure or ground state is in some doubt; see the notes after the results.", "structure": {"cell": {"a": 8.737, "b": 3.787, "c": 8.244, "beta": 70.78}, "sites": [["Mg", "2a", 0, 0, 0], ["Pt", "4i", 0.3284, 0, 0.2252], ["Zn", "4i", -0.0021, 0, 0.3375], ["Zn", "4i", 0.3353, 0, 0.8828], ["Zn", "4i", 0.3322, 0, 0.5539]], "relaxed_in": "r²SCAN", "starting_structure": "a calculated one from the Alexandria database"}, "values": {"unscreened_plasma_energy_of_free_electrons_eV": 6.48, "least_unscreened_plasma_energy_over_polarisations_eV": 5.7, "polarisation_of_plasmon_and_onset": "in the direction in which the crystal conducts best", "lowest_plasmon_eV": 14.86, "interband_onset_eV": null, "reflectance_percent": {"450 nm": 59, "550 nm": 61, "633 nm": 64, "650 nm": 65}, "permittivity_at_633_nm": {"ε1": -8.1, "ε2": 20}, "interband_ε2": {"0.5 eV": 48, "0.75 eV": 50, "1 eV": 41, "1.25 eV": 27, "1.5 eV": 20, "2 eV": 19, "3 eV": 12, "5 eV": 6.8}, "plasmonic_quality_−ε1/ε2_at_633_nm": 0.41, "colour_CIELAB": {"L*": 83, "a*": 1, "b*": 2, "C*": 2}, "sunlight_absorbed_by_an_opaque_piece_percent": 31, "daylight_through_a_10_nm_film_percent": 23, "width_of_hyperbolic_range_eV": 0.0, "absorption_of_a_small_sphere_in_water_um2_per_um3": {"400 to 700 nm": 16, "700 to 1350 nm": 3.9}, "mean_interband_ε2_from_800_to_2500_nm": 37}, "ground_state": {"method": "r²SCAN", "program": "dft", "energy_above_hull_meV_per_atom": 32, "magnetic_order": "none"}, "notes_on_the_results": {"notes": ["The free electrons' plasma energy is 6.48 eV (7.2 at 37° from c, 6.4 along b and 5.7 at 18° from a). The plasmon is given for light polarised in the direction in which the crystal conducts best. With the transitions between bands, the lowest plasmon lies at 14.86 eV, where that polarisation's ε₁ rises through zero and ε₂, with the free electrons' part, is 1.1.", "For light polarised in the direction in which the crystal conducts best, the ε₂ of the transitions between bands is already over 1 at 0.3 eV, the lowest energy that is looked at, so no onset is given. A clear window, in which it stays under 1 just above the plasmon, is looked for only where the plasmon lies under 5 eV.", "At 633 nm, by axis, ε is −14 + 21i along b, −9.4 + 13i nearly perpendicular to the ab plane and −1.0 + 25i at 4° from a. Depending on the polarisation, the reflectance runs from 58 to 69%, a contrast of 11 points.", "The absorption of a small sphere of it in water has no strong, clear peak between 0.5 and 5 eV, but rises to 80 μm² per μm³ by 5 eV. The sphere's plasmon needs ε₁ near −3.5 and a small ε₂.", "The remaining notes are on the crystal's structure and ground state.", "The crystal's relaxation moved far from the starting structure."]}, "run_times": {"this_property": ["r²SCAN single point with independent-particle optics (9 atoms, 540 k-points, 112 bands, k·p interpolation between the k-points): 66 s on 16 vCPUs (AMD EPYC)."]}}